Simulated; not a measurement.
{"formula": "MgGaF5", "space_group": "C222_1", "property": "point defect", "of": {"defect": "Mg on Ga's site"}, "method": {"name": "HSE06 supercell at one k-point, with the atoms held where r²SCAN left them after a search in PBEsol, and corrected for its size", "program": "VASP 6.6.1, with our DFT code for the band gap and the permittivities, and pydefect 0.10.1 for the correction", "known_error": "This sort of defect wasn't checked systematically, but donors' levels deeper than 0.1 eV were 0.3 eV from measured ones on average, and anion vacancies' 0.5 eV; it binds localised holes less deeply than our study in r²SCAN, by up to 2 eV in the widest gaps."}, "notes": ["Charges from +1 to −1 were calculated, in a supercell of 84 atoms whose images lie 10.0 Å apart. There, at one mean-value k-point, away from Γ, VASP relaxed ten defect structures with PBEsol, and then, with r²SCAN, the best at each charge that the defect held. A relaxation stops, often at its first step in the second functional, once it is predicted to gain under 4 meV more in the first or 8 meV in the second, and that gain is counted. One that runs out of steps may have up to 50 meV left. The size correction (after Kumagai and Oba) uses a static permittivity of 5.5 to 6.5 by axis.", "Only the nearest neighbours are listed, so longer bonds may be left out.", "The remaining notes are on the crystal's structure and ground state.", "The gap of a halide in r²SCAN is typically 25 to 35% too narrow, by our tests."], "caution": "Some of these results are doubtful; see the notes after them.", "values": {"host_band_gap_eV": 8.34, "stable_charges": [0, -1], "further_charges_may_be_stable": true, "transition_levels": [{"charges": "0/-1", "above_valence_band_eV": 1.46, "below_conduction_band_eV": 6.88}]}, "structure": {"cell": {"a": 4.744, "b": 14.141, "c": 4.575}, "sites": [["Mg", "4b", 0, 0.1887, 0.25], ["Ga", "4b", 0, 0.4083, 0.25], ["F", "4a", 0.6626, 0, 0], ["F", "8c", 0.1716, 0.3026, 0.0338], ["F", "8c", 0.1953, 0.1018, 0.9973]], "relaxed_in": "r²SCAN", "starting_structure": "a calculated one, made by putting other elements into a structure from the Materials Project or the Crystallography Open Database and relaxing it with the learned potential PET-OMat"}, "ground_state": {"method": "r²SCAN", "program": "our DFT code", "energy_above_hull_meV_per_atom": 17, "magnetic_order": "none"}, "notes_on_the_results": {"notes": ["VASP then ran HSE06 on two of the defect's structures and on the perfect cell, with the atoms held. Those are the states that were stable in r²SCAN or might become so, and the hybrid hasn't tested any other charge. The valence-band top is the perfect cell's highest level, moved by r²SCAN's step from its k-point to the true top, and the gap of 8.3 eV is HSE06's by our DFT code.", "As the Fermi level rises through the gap, the defect's charge goes from 0 to −1. (0/−1) lies 1.46 eV above the valence-band top and 6.88 eV below the conduction-band bottom. No positive state was found to be stable in the gap (but no starting structure put a second hole into the first one's distortion).", "Counting from the valence-band top, the study from r²SCAN's energies, in the same gap, has (0/−1) at 3.39 eV. That study's energy at a charge of 0 isn't plain r²SCAN's, whose self-interaction tends to spread a carrier. The trapped hole's energy is taken from its orbital, as calculated in the same structure without that carrier.", "At a charge of −1, it has 6 F at 1.89 to 2.05 Å, where Ga had 6 F at 1.84 to 1.97 Å. At a charge of 0, with one unpaired electron and 78% of the atoms' spin on one F, it has 6 F at 1.82 to 2.18 Å, where Ga had 6 F at 1.84 to 1.97 Å, and lies 0.3 Å off the site.", "With self-interaction taken out, the study in r²SCAN traps a hole 3.39 eV from the valence-band top, at a charge of 0. Methods can differ by half an eV or more on such a carrier, even on one structure.", "HSE06 often makes so wide a gap too narrow, by a few tenths of an eV or, in the widest, by over 2 eV, so levels may lie further from one edge or both than is given, and one just inside the true gap may be missed."]}, "run_times": {"this_property": ["Our DFT code, r²SCAN single point (14 atoms, 75 k-points): 11 s on 4 vCPUs (Intel Xeon).", "Our DFT code, HSE06 single point (14 atoms, 36 k-points): 16 s on 16 vCPUs (AMD EPYC).", "Our DFT code, r²SCAN single point with band energies (14 atoms, 144 k-points, bands at 4 k-points): 12 s on 4 vCPUs (AMD EPYC).", "Our DFT code, r²SCAN DFPT Γ-point phonons, permittivity and Born charges with their ground state (14 atoms, 75 k-points, further k-points of its own for the field's response): 27 s on 16 vCPUs (AMD EPYC).", "pydefect, finite-size charge corrections, 20 runs: 2 to 4 s each on 4 vCPUs (AMD EPYC), summing to 46 s.", "Its runs, timed or not, include those on the perfect crystal, and the semilocal search for the defect's structures."]}}